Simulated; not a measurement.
{"formula": "Ho3Co2Ge4", "space_group": "C2/m", "property": "orbital make-up of the electronic states", "method": {"name": "r²SCAN, with Löwdin's projections of the states", "program": "our DFT code", "known_error": "In our tests on 61 crystals, our DFT code and VASP agreed within 0.05 eV on a centre and 1 point on a share nine times in ten, but another choice of orbitals often changes a share by 10 to 60% of itself, and typically moves a centre by 0.1 eV, or by 0.3 for an early metal's d and 0.7 for a metal's p."}, "notes": ["Our DFT code projects the states on free atoms' orbitals, made orthogonal by Löwdin's method, and our own script averages over energy, so counts and shares are approximate.", "A shell's centre is the mean energy of the middle 80% of its filled states, over all its element's atoms, and its marks are the means around their 10% and 90% points. Its count includes its share of the bonds, so a formally empty shell has one too.", "Energies are from the Fermi level, and states are counted down to −12 eV, or −17 for Ho 5d, Ge 4s and Ge 4p. A shell may have gaps between its marks, so its centre is a mean and needn't be a level. Weight in a distant band can pull a mark far out, and the centre too.", "Densities of states are of both spins, and are converged to about 5%, except beside narrow peaks and in dips. Those at the Fermi level are averaged over about 0.1 eV, so beside a steep edge they take in its tail.", "The rest of the states lies in shells that aren't named, such as most elements' outer s, or in no orbital, as between the atoms. Most metals' empty p shells aren't projected on, so their neighbours' counts and shares take in part of that weight.", "The d shell of Ho is wide enough to take in part of the neighbours' states, so its weight in the filled states and at the Fermi level can be too high.", "The remaining notes are on the crystal's structure and ground state.", "Ho is calculated as trivalent, with its 4f electrons held in the core, so their moment and levels are left out. Its PAW file is pslibrary's, regenerated with an added f projector that was set by agreement with VASP.", "r²SCAN puts the magnetic metals Cr, Fe and Co too low in energy beside many of their compounds, so one that has been made can seem unstable, most of all where that element is among its competing phases.", "r²SCAN can give a metal moments that are too large, or that the real one lacks, and can choose the wrong order."], "values": {"filled_shells": {"Ho 5d": {"electrons_per_atom": 2.2, "centre_eV": -2.73, "lower_mark_eV": -8.3, "upper_mark_eV": -0.4}, "Co 3d": {"electrons_per_atom": 7.9, "centre_eV": -2.09, "lower_mark_eV": -3.6, "upper_mark_eV": -0.7}, "Ge 4s": {"electrons_per_atom": 1.4, "centre_eV": -9.02, "lower_mark_eV": -10.7, "upper_mark_eV": -5.0}, "Ge 4p": {"electrons_per_atom": 3.0, "centre_eV": -3.12, "lower_mark_eV": -5.8, "upper_mark_eV": -1.1}}, "states_at_the_fermi_level_per_eV_per_atom": 0.46, "mean_states_per_eV_per_atom_in_ranges_from_the_fermi_level": {"−1.5 to 0 eV": 0.72, "−0.3 to 0 eV": 0.53, "0 to 0.3 eV": 0.43, "0 to 1.5 eV": 0.48}, "shares_at_the_fermi_level_percent": {"Ho 5d": 38, "Co 3d": 36, "Ge 4p": 19, "Ge 4s": 2, "the rest": 5}, "states_at_the_fermi_level_per_eV_per_atom_of_its_element": {"Ho 5d": 0.53, "Co 3d": 0.75, "Ge 4s": 0.02, "Ge 4p": 0.19}}, "structure": {"cell": {"a": 10.53, "b": 4.14, "c": 7.989, "beta": 107.95}, "sites": [["Ho", "2a", 0, 0, 0], ["Ho", "4i", 0.3742, 0, 0.3088], ["Co", "4i", 0.3113, 0, 0.6332], ["Ge", "4i", 0.0957, 0, 0.4], ["Ge", "4i", 0.2906, 0, 0.9213]], "relaxed_in": "r²SCAN", "starting_structure": "a calculated one from the Materials Project"}, "ground_state": {"method": "r²SCAN", "program": "our DFT code", "energy_above_hull_meV_per_atom": 8, "magnetic_order_without_4f_moments": "antiferromagnetic"}, "notes_on_the_results": {"notes": ["Within 1.5 eV of the Fermi level the density of states, per eV and atom and averaged over about 0.1 eV, is highest (1.11) at the lower end of that range. Within 1.5 eV of the Fermi level it is lowest (0.43) at +0.35 eV."]}, "run_times": {"this_property": ["Our DFT code, r²SCAN single point with density of states (18 atoms, 175 k-points, 1,053-point k-mesh for the density of states, spin-polarised): 8.4 min on 16 vCPUs (AMD EPYC)."]}}